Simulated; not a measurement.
{"formula": "Gd6WO12", "space_group": "R-3", "property": "shifts of the vibrations at Γ with pressure", "method": {"name": "harmonic modes at Γ, from force constants by displacements in r²SCAN, in cells with 2% less and more volume, with the shape and atoms relaxed, in the same magnetic order", "program": "The DFT code, with our own scripts for the modes and their slopes", "known_error": "We haven't tested a magnet's slopes against measurement, but in 14 insulators without moments, half of 62 measured slopes, all under 10 cm⁻¹ per GPa, were met within 0.4."}, "notes": ["A Grüneisen parameter is −d ln ν/d ln V, and a slope is that times the frequency over the bulk modulus, both at zero pressure and 0 K.", "In our tests, two codes' Grüneisen parameters differed by up to 0.15 for lines above 170 cm⁻¹, and mostly by up to 0.4 for those from 90 to 150, and none under 90 was compared. For a line near 90 cm⁻¹ that pressure softens fast, they were −5.9 and −4.4.", "Polar modes are taken at their transverse frequencies.", "The values leave out spin–orbit coupling.", "The remaining notes are on the crystal's structure and ground state.", "In a wide-gap oxide of Ti, V, Nb, Ta, Mo or W, the gap in r²SCAN is typically 0 to 15% below the measured edge of absorption, by our tests.", "With spin–orbit coupling a gap in r²SCAN is usually too narrow, so it needn't be nearer the real one than the gap without.", "r²SCAN can choose the wrong magnetic order, or give one to a crystal that really has none."], "values": {"highest_mode_slope_cm-1_per_GPa": 4.5, "highest_mode_gruneisen_parameter": 0.87, "least_gruneisen_parameter_of_modes_from_50_cm-1": 0.72, "modes": [{"frequency_cm-1": 85, "symmetry": "Eg", "allowed_in": "Raman", "gruneisen_parameter": 1.8, "slope_cm-1_per_GPa": 1.0, "kinetic_energy_and_motion": "Gd 95%"}, {"frequency_cm-1": 95, "symmetry": "Au", "allowed_in": "infrared", "gruneisen_parameter": 2.1, "slope_cm-1_per_GPa": 1.3, "kinetic_energy_and_motion": "Gd 93%"}, {"frequency_cm-1": 103, "symmetry": "Eu", "allowed_in": "infrared", "gruneisen_parameter": 2.7, "slope_cm-1_per_GPa": 1.9, "kinetic_energy_and_motion": "Gd 80%"}, {"frequency_cm-1": 110, "symmetry": "Ag", "allowed_in": "Raman", "gruneisen_parameter": 2.2, "slope_cm-1_per_GPa": 1.6, "kinetic_energy_and_motion": "Gd 98%"}, {"frequency_cm-1": 124, "symmetry": "Eg", "allowed_in": "Raman", "gruneisen_parameter": 2.1, "slope_cm-1_per_GPa": 1.8, "kinetic_energy_and_motion": "Gd 97%"}, {"frequency_cm-1": 127, "symmetry": "Ag", "allowed_in": "Raman", "gruneisen_parameter": 1.1, "slope_cm-1_per_GPa": 0.9, "kinetic_energy_and_motion": "Gd 97%"}, {"frequency_cm-1": 133, "symmetry": "Eu", "allowed_in": "infrared", "gruneisen_parameter": 3.0, "slope_cm-1_per_GPa": 2.7, "kinetic_energy_and_motion": "O 37%, Gd 35%, W 28%"}, {"frequency_cm-1": 143, "symmetry": "Au", "allowed_in": "infrared", "gruneisen_parameter": 2.1, "slope_cm-1_per_GPa": 2.0, "kinetic_energy_and_motion": "W 64%, Gd 27%; shifts WO₆ groups"}, {"frequency_cm-1": 163, "symmetry": "Ag", "allowed_in": "Raman", "gruneisen_parameter": 2.0, "slope_cm-1_per_GPa": 2.2, "kinetic_energy_and_motion": "Gd 86%"}, {"frequency_cm-1": 165, "symmetry": "Eu", "allowed_in": "infrared", "gruneisen_parameter": 1.3, "slope_cm-1_per_GPa": 1.4, "kinetic_energy_and_motion": "Gd 88%"}, {"frequency_cm-1": 188, "symmetry": "Au", "allowed_in": "infrared", "gruneisen_parameter": 1.13, "slope_cm-1_per_GPa": 1.4, "kinetic_energy_and_motion": "Gd 96%"}, {"frequency_cm-1": 190, "symmetry": "Eg", "allowed_in": "Raman", "gruneisen_parameter": 2.11, "slope_cm-1_per_GPa": 2.7, "kinetic_energy_and_motion": "Gd 55%, O 45%"}, {"frequency_cm-1": 232, "symmetry": "Eg", "allowed_in": "Raman", "gruneisen_parameter": 1.61, "slope_cm-1_per_GPa": 2.5, "kinetic_energy_and_motion": "O 56%, Gd 44%"}, {"frequency_cm-1": 237, "symmetry": "Ag", "allowed_in": "Raman", "gruneisen_parameter": 1.47, "slope_cm-1_per_GPa": 2.3, "kinetic_energy_and_motion": "O 84%, Gd 16%; turns WO₆ groups"}, {"frequency_cm-1": 237, "symmetry": "Eu", "allowed_in": "infrared", "gruneisen_parameter": 1.74, "slope_cm-1_per_GPa": 2.8, "kinetic_energy_and_motion": "O 84%; bends WO₆ groups"}, {"frequency_cm-1": 257, "symmetry": "Au", "allowed_in": "infrared", "gruneisen_parameter": 1.54, "slope_cm-1_per_GPa": 2.6, "kinetic_energy_and_motion": "O 92%; bends WO₆ groups"}, {"frequency_cm-1": 302, "symmetry": "Eu", "allowed_in": "infrared", "gruneisen_parameter": 1.42, "slope_cm-1_per_GPa": 2.8, "kinetic_energy_and_motion": "O 71%, W 17%"}, {"frequency_cm-1": 306, "symmetry": "Au", "allowed_in": "infrared", "gruneisen_parameter": 1.48, "slope_cm-1_per_GPa": 3.0, "kinetic_energy_and_motion": "O 91%; stretches Gd–O"}, {"frequency_cm-1": 325, "symmetry": "Eg", "allowed_in": "Raman", "gruneisen_parameter": 1.28, "slope_cm-1_per_GPa": 2.8, "kinetic_energy_and_motion": "O 96%; stretches Gd–O"}, {"frequency_cm-1": 338, "symmetry": "Ag", "allowed_in": "Raman", "gruneisen_parameter": 1.21, "slope_cm-1_per_GPa": 2.7, "kinetic_energy_and_motion": "O 100%; stretches Gd–O"}, {"frequency_cm-1": 342, "symmetry": "Eu", "allowed_in": "infrared", "gruneisen_parameter": 1.39, "slope_cm-1_per_GPa": 3.2, "kinetic_energy_and_motion": "O 93%; stretches Gd–O"}, {"frequency_cm-1": 364, "symmetry": "Eg", "allowed_in": "Raman", "gruneisen_parameter": 1.58, "slope_cm-1_per_GPa": 3.8, "kinetic_energy_and_motion": "O 96%; stretches Gd–O"}, {"frequency_cm-1": 369, "symmetry": "Au", "allowed_in": "infrared", "gruneisen_parameter": 1.18, "slope_cm-1_per_GPa": 2.9, "kinetic_energy_and_motion": "O 94%; stretches Gd–O"}, {"frequency_cm-1": 383, "symmetry": "Au", "allowed_in": "infrared", "gruneisen_parameter": 1.54, "slope_cm-1_per_GPa": 3.9, "kinetic_energy_and_motion": "O 96%"}, {"frequency_cm-1": 392, "symmetry": "Eu", "allowed_in": "infrared", "gruneisen_parameter": 1.24, "slope_cm-1_per_GPa": 3.2, "kinetic_energy_and_motion": "O 92%; stretches Gd–O"}, {"frequency_cm-1": 407, "symmetry": "Ag", "allowed_in": "Raman", "gruneisen_parameter": 0.91, "slope_cm-1_per_GPa": 2.5, "kinetic_energy_and_motion": "O 100%; bends WO₆ groups"}, {"frequency_cm-1": 430, "symmetry": "Eg", "allowed_in": "Raman", "gruneisen_parameter": 0.72, "slope_cm-1_per_GPa": 2.1, "kinetic_energy_and_motion": "O 99%; bends WO₆ groups"}, {"frequency_cm-1": 438, "symmetry": "Ag", "allowed_in": "Raman", "gruneisen_parameter": 1.54, "slope_cm-1_per_GPa": 4.5, "kinetic_energy_and_motion": "O 99%; stretches Gd–O"}, {"frequency_cm-1": 465, "symmetry": "Au", "allowed_in": "infrared", "gruneisen_parameter": 1.53, "slope_cm-1_per_GPa": 4.8, "kinetic_energy_and_motion": "O 99%; stretches Gd–O"}, {"frequency_cm-1": 505, "symmetry": "Ag", "allowed_in": "Raman", "gruneisen_parameter": 1.28, "slope_cm-1_per_GPa": 4.3, "kinetic_energy_and_motion": "O 99%; stretches Gd–O"}, {"frequency_cm-1": 523, "symmetry": "Eu", "allowed_in": "infrared", "gruneisen_parameter": 1.33, "slope_cm-1_per_GPa": 4.7, "kinetic_energy_and_motion": "O 98%; stretches Gd–O"}, {"frequency_cm-1": 556, "symmetry": "Au", "allowed_in": "infrared", "gruneisen_parameter": 0.99, "slope_cm-1_per_GPa": 3.6, "kinetic_energy_and_motion": "O 97%; stretches Gd–O"}, {"frequency_cm-1": 557, "symmetry": "Eg", "allowed_in": "Raman", "gruneisen_parameter": 1.46, "slope_cm-1_per_GPa": 5.4, "kinetic_energy_and_motion": "O 100%; stretches Gd–O"}, {"frequency_cm-1": 569, "symmetry": "Eu", "allowed_in": "infrared", "gruneisen_parameter": 1.16, "slope_cm-1_per_GPa": 4.4, "kinetic_energy_and_motion": "O 99%; stretches Gd–O"}, {"frequency_cm-1": 632, "symmetry": "Eg", "allowed_in": "Raman", "gruneisen_parameter": 1.15, "slope_cm-1_per_GPa": 4.8, "kinetic_energy_and_motion": "O 99%; stretches Gd–O"}, {"frequency_cm-1": 784, "symmetry": "Ag", "allowed_in": "Raman", "gruneisen_parameter": 0.87, "slope_cm-1_per_GPa": 4.5, "kinetic_energy_and_motion": "O 100%; stretches W–O symmetrically"}], "bulk_modulus_GPa": 150, "percent_change_of_axes_for_1_percent_of_volume": {"a": 0.33, "c": 0.34}}, "structure": {"cell": {"a": 9.896, "c": 9.472}, "sites": [["Gd", "18f", 0.044, 0.2558, 0.6448], ["W", "3a", 0, 0, 0], ["O", "18f", 0.0339, 0.2242, 0.4013], ["O", "18f", 0.0386, 0.1808, 0.8893]], "relaxed_in": "r²SCAN", "starting_structure": "a calculated one from the Materials Project"}, "ground_state": {"method": "r²SCAN", "program": "dft", "energy_above_hull_meV_per_atom": 0, "magnetic_order": "antiferromagnetic"}, "notes_on_the_results": {"notes": ["A separate calculation of its harmonic spectrum, by frozen waves, found no imaginary mode at its own wavevectors."]}, "run_times": {"this_property": ["r²SCAN relaxation in a fixed cell, 5 runs (19 atoms, 160 k-points, spin-polarised): from 45 s (1 step) to 2.6 min (5 steps) on 16 vCPUs (Intel Xeon), summing to 8.3 min.", "r²SCAN finite-difference Γ-point phonons with their ground state, 3 runs (19 atoms, 54 k-points, spin-polarised): 7.8 to 17 min each on 16 vCPUs, summing to 40 min.", "Together these used 13 vCPU-hours."]}}